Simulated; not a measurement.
{"material": "amorphous SiO₂/largely crystalline HfO₂ with an oxide layer of 50% Ce and 50% Nb", "family": "dipole layers between amorphous silica and largely crystalline hafnia", "design": {"dopant": "Nb", "codopant": "Ce", "share": 50}, "added_cations_1e14_per_cm2": {"Ce": 3.63, "Nb": 3.63}, "method": "Learned potentials made this structure. NEP89 quenched the two films, and PET-MAD relaxed them, and then, with every mass set to 25 u, melted the middle of the stack at 5000 K, held it at 3200 K for 4.5 ps, cooled it to 1400 K in 9 ps and then to 100 K, and relaxed it. r²SCAN at 500 eV (PAW, Γ point, dipole correction) then relaxed it for up to 12 steps, towards 0.12 eV/Å. Atoms tagged 0 stayed where the potentials put them, and those tagged 2 moved as one body. The undoped stacks' and crystalline oxides' values were calculated beforehand in the DFT code, with the same PAW files. A threshold shift is the vacuum step of a blank, which is the same stack with a layer of HfO₂, less this stack's.", "check_against_measurements": "This method missed its check: for six elements, differences between mean shifts were 0.32 V off, where 0.25 was allowed and predicting no change gives 0.44. That supports a large change's direction, and not its size. The other quantities are unchecked. No measured shift was compared for Ce. No measured shift was compared for Nb.", "limits": "There is no silicon channel, gate metal or fixed charge, and the layer was put at the interface by hand. The potentials have no explicit long-range electrostatics. PET-MAD's energies favour large dipoles more than r²SCAN's do, so it probably exaggerates differences between layers. The slab's free faces can set its gap. The melt's height is fixed by an assumed volume for each oxide, which the added thickness mostly repeats.", "note": "This is one small glass. Its step scatters from glass to glass by 0.6 to 1.2 V, depending on the layer, so only the mean of many is a prediction. A state's shares are as the DFT code divides it among the atoms, and another division would give other shares.", "zero_of_the_shifts": "The blank only adds HfO₂ to HfO₂, which should shift nothing, yet its vacuum step lies 0.26 ± 0.05 V from that of the stack with no layer, for an unknown cause. So the zero of these shifts is unsure by about that much, and those from the blank were mostly more negative than the measured ones.", "threshold_shift_of_all_cells_V": {"mean": -0.477, "standard_error": 0.052, "cells": 123, "mean_from_the_stack_with_no_layer": -0.204}, "r2SCAN": {"vacuum_step_hafnia_less_silica_eV": -1.704, "slab_gap_eV": 1.827, "highest_filled_state_shares": {"Si": 0.0, "O": 0.92, "Hf": 0.02, "Ce": 0.04, "Nb": 0.01}, "lowest_empty_state_shares": {"Si": 0.0, "O": 0.03, "Hf": 0.0, "Ce": 0.97, "Nb": 0.0}, "threshold_shift_V": -0.378, "largest_force_left_eV_per_angstrom": 0.727, "dopants": {"Ce": {"effective_coordination_number": 5.03, "oxygen_bond_angstrom": 2.254, "share_of_its_oxygens_on_Si": 0.36, "share_of_its_oxygens_on_Hf": 0.45}, "Nb": {"effective_coordination_number": 4.99, "oxygen_bond_angstrom": 1.943, "share_of_its_oxygens_on_Si": 0.45, "share_of_its_oxygens_on_Hf": 0.3}}, "Si_O_Si_bridges": 38, "oxygens_on_one_Si": 20, "O_O_bonds": 0}, "structure_from_the_learned_potentials": {"cell_angstrom": [10.5, 10.5, 29.0], "elements": "Si Si Si O O Si O Si O O O O O Si O Si O Si O O O Si O O Si O O O O O Si Si Si O Si Si O Si O O O O Si O Si O O O O O Si Si O O O Si Si O O O Si O O Si O O O O O O O O Hf O O O Hf O O O O O O O O O O O Hf Hf O O O O Hf O Hf Hf Hf Hf Hf O O O O Hf O Hf O Hf Hf O O O O Hf O O Hf O Hf Hf Hf O O Hf Hf O Hf Hf O O O O Hf O O O O O O O O O O O Ce O O O O O Nb Nb O O O Ce Nb Ce O Ce O O O O O O Nb O", "tags": "10000010011110101010001000001111110011000001101000111111111011110110100012221221221222211111122111212121121212221121112221122111221221211122122111111111111111111111111111", "positions_angstrom": [[4.029, 5.595, 11.608], [4.351, 6.326, 8.609], [2.448, 8.462, 7.76], [2.838, 4.144, 5.92], [7.627, 9.33, 5.063], [5.653, 1.527, 7.51], [5.073, 0.854, 8.844], [7.677, 0.293, 5.757], [6.146, 0.677, 6.19], [1.557, 1.976, 12.116], [8.912, 7.488, 12.164], [3.892, 6.322, 10.161], [5.368, 4.662, 11.581], [7.079, 5.138, 5.863], [7.354, 9.647, 10.446], [1.261, 4.443, 6.17], [2.56, 0.918, 9.916], [0.442, 7.311, 6.111], [4.969, 10.091, 18.295], [1.574, 8.473, 6.377], [0.241, 3.421, 5.369], [9.214, 2.897, 5.685], [8.214, 5.116, 11.865], [8.537, 1.519, 5.026], [8.112, 7.9, 5.693], [5.745, 7.101, 8.451], [7.882, 7.853, 7.314], [10.353, 6.924, 7.562], [9.719, 3.867, 9.927], [9.673, 9.981, 11.63], [0.165, 7.454, 9.069], [8.941, 9.928, 10.165], [7.787, 6.616, 11.358], [0.511, 6.049, 9.851], [7.291, 6.694, 8.303], [4.309, 4.074, 6.599], [7.601, 9.529, 13.192], [9.075, 9.007, 12.794], [3.362, 9.729, 8.108], [4.557, 2.524, 6.911], [8.149, 4.062, 5.301], [8.451, 0.153, 7.175], [8.473, 1.536, 8.043], [9.569, 8.584, 9.485], [3.819, 0.027, 9.434], [7.405, 5.312, 7.454], [1.507, 8.348, 9.066], [3.285, 7.091, 7.675], [7.002, 2.208, 8.113], [9.685, 7.836, 5.258], [4.094, 9.395, 14.856], [8.796, 3.708, 11.245], [7.978, 6.513, 9.74], [4.042, 2.449, 11.205], [10.432, 4.849, 20.272], [1.218, 7.068, 16.963], [0.334, 2.152, 13.146], [9.093, 0.885, 9.429], [2.544, 6.977, 17.873], [4.376, 4.826, 8.033], [2.473, 2.29, 10.817], [7.454, 2.892, 10.784], [9.572, 2.883, 12.414], [0.639, 4.465, 9.374], [0.984, 4.418, 7.79], [4.465, 9.591, 10.617], [1.263, 6.251, 15.613], [9.368, 2.627, 7.283], [9.97, 8.66, 14.104], [7.318, 6.586, 5.128], [1.026, 5.926, 5.532], [5.529, 4.662, 5.673], [1.203, 10.062, 19.746], [3.805, 6.559, 22.151], [6.292, 1.312, 23.91], [3.805, 10.058, 22.153], [6.12, 2.939, 19.654], [6.334, 6.559, 21.954], [1.087, 6.555, 21.975], [5.6, 4.862, 20.198], [6.291, 4.81, 23.908], [3.493, 1.305, 23.971], [0.167, 5.572, 13.393], [8.732, 8.307, 23.974], [1.047, 4.805, 23.931], [6.292, 8.315, 23.904], [9.062, 3.052, 22.159], [5.451, 5.315, 16.555], [6.202, 10.125, 19.847], [3.854, 8.426, 18.549], [5.11, 8.296, 20.333], [7.406, 1.109, 19.359], [5.561, 7.225, 18.145], [6.334, 10.066, 21.95], [2.344, 6.556, 23.554], [6.529, 3.045, 13.479], [1.457, 6.531, 19.922], [9.359, 4.75, 18.426], [10.179, 1.304, 22.454], [9.192, 1.474, 18.627], [7.585, 10.057, 23.538], [2.13, 3.258, 17.118], [1.089, 10.057, 21.973], [2.51, 4.844, 19.919], [1.437, 1.016, 16.195], [2.344, 3.054, 23.554], [0.081, 3.049, 18.456], [10.176, 4.804, 22.456], [9.98, 10.085, 18.507], [7.585, 6.556, 23.541], [2.344, 10.056, 23.555], [9.061, 10.055, 22.157], [2.327, 1.393, 19.551], [10.388, 1.313, 20.343], [6.336, 3.055, 21.951], [1.482, 3.165, 19.939], [2.404, 9.808, 18.082], [5.126, 1.31, 20.428], [7.584, 3.053, 23.54], [3.492, 8.306, 23.97], [4.923, 4.808, 22.435], [6.258, 7.086, 16.229], [6.445, 6.677, 19.842], [1.089, 3.05, 21.972], [3.807, 3.057, 22.155], [9.186, 8.163, 18.4], [0.761, 9.907, 15.176], [10.431, 8.187, 20.189], [4.922, 8.31, 22.432], [4.924, 1.308, 22.434], [9.757, 4.482, 16.423], [1.048, 8.307, 23.931], [8.731, 4.803, 23.972], [4.112, 3.939, 14.553], [10.178, 8.306, 22.456], [0.182, 6.476, 18.159], [9.469, 1.69, 16.658], [7.237, 10.038, 16.012], [1.048, 1.308, 23.931], [8.734, 1.303, 23.973], [8.25, 6.269, 19.147], [9.062, 6.556, 22.162], [3.491, 4.808, 23.969], [6.429, 2.656, 15.993], [7.95, 3.432, 18.817], [3.863, 6.497, 12.958], [9.405, 6.212, 14.697], [7.592, 8.681, 19.46], [8.24, 7.38, 16.695], [4.6, 8.234, 15.893], [0.414, 8.459, 16.69], [0.867, 3.143, 14.388], [5.853, 4.152, 15.139], [5.962, 9.373, 11.792], [7.088, 5.794, 14.722], [6.002, 0.847, 12.189], [4.814, 2.701, 18.227], [3.488, 1.311, 17.466], [0.536, 2.793, 16.303], [6.718, 0.738, 14.7], [1.779, 3.451, 9.925], [2.377, 5.185, 13.917], [2.493, 9.258, 14.608], [4.99, 9.276, 13.498], [6.403, 7.421, 11.677], [10.455, 0.782, 13.9], [2.72, 4.637, 11.927], [4.436, 0.382, 15.462], [5.849, 2.769, 11.775], [2.491, 8.305, 20.112]]}, "structure_after_r2SCAN": {"cell_angstrom": [10.5, 10.5, 29.0], "elements": "Si Si Si O O Si O Si O O O O O Si O Si O Si O O O Si O O Si O O O O O Si Si Si O Si Si O Si O O O O Si O Si O O O O O Si Si O O O Si Si O O O Si O O Si O O O O O O O O Hf O O O Hf O O O O O O O O O O O Hf Hf O O O O Hf O Hf Hf Hf Hf Hf O O O O Hf O Hf O Hf Hf O O O O Hf O O Hf O Hf Hf Hf O O Hf Hf O Hf Hf O O O O Hf O O O O O O O O O O O Ce O O O O O Nb Nb O O O Ce Nb Ce O Ce O O O O O O Nb O", "tags": "10000010011110101010001000001111110011000001101000111111111011110110100012221221221222211111122111212121121212221121112221122111221221211122122111111111111111111111111111", "positions_angstrom": [[4.069, 5.64, 11.599], [4.351, 6.326, 8.609], [2.448, 8.462, 7.76], [2.838, 4.144, 5.92], [7.627, 9.33, 5.063], [5.653, 1.527, 7.51], [5.082, 0.851, 8.836], [7.677, 0.293, 5.757], [6.146, 0.677, 6.19], [1.59, 2.001, 12.084], [8.929, 7.572, 12.169], [3.849, 6.326, 10.147], [5.433, 4.758, 11.524], [7.079, 5.138, 5.863], [7.356, 9.735, 10.421], [1.261, 4.443, 6.17], [2.579, 1.005, 9.868], [0.442, 7.311, 6.111], [5.003, 10.385, 18.066], [1.574, 8.473, 6.377], [0.241, 3.421, 5.369], [9.214, 2.897, 5.685], [8.25, 5.208, 11.882], [8.537, 1.519, 5.026], [8.112, 7.9, 5.693], [5.745, 7.101, 8.451], [7.882, 7.853, 7.314], [10.353, 6.924, 7.562], [9.712, 3.924, 9.89], [9.713, 10.039, 11.585], [0.158, 7.48, 9.061], [8.954, 9.968, 10.136], [7.799, 6.695, 11.356], [0.518, 6.089, 9.857], [7.291, 6.694, 8.303], [4.309, 4.074, 6.599], [7.622, 9.636, 13.124], [9.102, 9.112, 12.763], [3.362, 9.729, 8.108], [4.557, 2.524, 6.911], [8.149, 4.062, 5.301], [8.451, 0.153, 7.175], [8.473, 1.536, 8.043], [9.555, 8.609, 9.47], [3.809, 0.061, 9.416], [7.405, 5.312, 7.454], [1.499, 8.37, 9.059], [3.285, 7.091, 7.675], [7.002, 2.208, 8.113], [9.685, 7.836, 5.258], [4.052, 9.51, 14.783], [8.811, 3.804, 11.221], [7.983, 6.545, 9.743], [4.085, 2.497, 11.196], [10.452, 5.126, 20.078], [1.212, 7.325, 16.846], [0.383, 2.307, 13.096], [9.128, 0.922, 9.415], [2.556, 7.198, 17.714], [4.376, 4.826, 8.033], [2.516, 2.356, 10.802], [7.478, 2.947, 10.839], [9.619, 3.038, 12.396], [0.648, 4.513, 9.368], [0.984, 4.418, 7.79], [4.455, 9.662, 10.631], [1.212, 6.534, 15.482], [9.368, 2.627, 7.283], [9.98, 8.816, 14.084], [7.318, 6.586, 5.128], [1.026, 5.926, 5.532], [5.529, 4.662, 5.673], [1.28, 10.348, 19.544], [3.853, 6.869, 21.962], [6.34, 1.622, 23.721], [3.853, 10.368, 21.964], [6.129, 3.244, 19.459], [6.382, 6.869, 21.764], [1.135, 6.865, 21.785], [5.589, 5.149, 20.042], [6.339, 5.12, 23.718], [3.54, 1.615, 23.782], [0.35, 5.739, 13.256], [8.78, 8.616, 23.784], [1.094, 5.115, 23.741], [6.34, 8.625, 23.714], [9.109, 3.362, 21.97], [6.552, 5.351, 16.886], [6.191, 10.409, 19.65], [3.907, 8.686, 18.236], [5.127, 8.573, 20.108], [7.373, 1.367, 19.069], [5.59, 7.46, 17.907], [6.382, 10.376, 21.76], [2.391, 6.866, 23.365], [6.429, 3.227, 13.542], [1.508, 6.803, 19.749], [9.272, 5.078, 18.194], [10.227, 1.613, 22.264], [9.203, 1.786, 18.524], [7.632, 10.367, 23.349], [2.13, 3.547, 16.94], [1.136, 10.367, 21.784], [2.542, 5.118, 19.766], [1.515, 1.276, 16.037], [2.391, 3.364, 23.364], [0.052, 3.398, 18.232], [10.224, 5.113, 22.267], [10.016, 10.384, 18.418], [7.632, 6.866, 23.351], [2.391, 10.366, 23.365], [9.109, 10.364, 21.968], [2.319, 1.705, 19.321], [10.424, 1.676, 20.176], [6.384, 3.365, 21.762], [1.45, 3.489, 19.742], [2.455, 10.112, 17.859], [5.133, 1.622, 20.221], [7.632, 3.363, 23.351], [3.54, 8.616, 23.781], [4.971, 5.118, 22.245], [6.508, 7.518, 16.076], [6.443, 6.938, 19.633], [1.137, 3.36, 21.782], [3.855, 3.367, 21.966], [9.247, 8.445, 18.33], [0.774, 10.138, 15.117], [10.474, 8.458, 20.04], [4.97, 8.62, 22.243], [4.972, 1.618, 22.244], [9.703, 4.69, 16.173], [1.096, 8.617, 23.742], [8.778, 5.113, 23.782], [4.405, 4.537, 15.082], [10.225, 8.616, 22.267], [0.206, 6.703, 18.019], [9.521, 1.846, 16.544], [6.89, 9.511, 15.753], [1.096, 1.618, 23.742], [8.782, 1.612, 23.783], [8.312, 6.581, 19.137], [9.11, 6.865, 21.972], [3.538, 5.117, 23.78], [6.644, 2.555, 15.956], [8.023, 3.684, 18.798], [3.894, 6.634, 12.878], [9.454, 6.326, 14.459], [7.583, 8.993, 19.224], [8.455, 7.507, 16.616], [4.397, 8.393, 15.918], [0.471, 8.753, 16.65], [0.947, 3.342, 14.274], [6.196, 4.324, 15.41], [5.975, 9.45, 11.771], [7.094, 6.142, 14.584], [6.009, 0.92, 12.299], [4.854, 3.071, 17.988], [3.527, 1.603, 17.317], [0.536, 3.015, 16.182], [6.651, 0.728, 14.663], [1.814, 3.567, 9.983], [2.495, 5.395, 13.987], [2.459, 9.48, 14.452], [5.005, 9.278, 13.478], [6.426, 7.509, 11.662], [10.411, 0.973, 13.861], [2.862, 4.61, 12.072], [4.457, 0.535, 15.284], [5.867, 2.871, 11.832], [2.52, 8.609, 19.863]]}, "run_times": ["melt and quench of 2 cells with the learned potential PET-MAD, 64 runs (170 atoms): 2,594 to 6,460 s each on 4 vCPUs (AMD EPYC, Intel Xeon).", "r²SCAN relaxation, 128 runs (170 atoms): 470 to 13,228 s each on 16 vCPUs (AMD EPYC, Intel Xeon).", "HSE06 single point, 4 runs (170 atoms): 803 to 1,091 s each on 16 vCPUs (AMD EPYC)."]}